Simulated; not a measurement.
{"formula": "Gd(SeO3)Cl", "space_group": "Pnma", "property": "Bader charges", "method": {"name": "r²SCAN, with Bader's analysis of the density", "program": "our DFT code", "known_error": "In our tests on over 100 crystals, our DFT code's and VASP's mean charges of an element differed by 0.01 e in the median, and by about 0.3 e at most, in perchlorates, where our DFT code's match a calculation with all the electrons."}, "notes": ["A Bader charge is not an oxidation state: in a salt it's usually smaller, and in an alloy it also counts how the atoms share the space.", "Our own script averages the atoms' charges, and gives any maximum of the density on a bond between two like atoms of a non-metal or metalloid to those atoms.", "The remaining notes are on the crystal's structure and ground state.", "The gap in r²SCAN is typically 20 to 30% too narrow, by our tests.", "r²SCAN can choose the wrong magnetic order, or give one to a crystal that really has none."], "caution": "The crystal's structure or ground state is in some doubt; see the notes after the results.", "values": {"mean_charges_e": {"Gd": 2.24, "Se": 2.13, "Cl": -0.76, "O": -1.2}, "mean_basin_volumes_Å3": {"Gd": 14.9, "Se": 16.7, "Cl": 34.3, "O": 16.4}}, "structure": {"cell": {"a": 7.345, "b": 7.043, "c": 8.9}, "sites": [["Gd", "4c", 0.1072, 0.25, 0.0389], ["Se", "4c", 0.2122, 0.25, 0.6318], ["Cl", "4c", 0.4416, 0.25, 0.1828], ["O", "4c", 0.2514, 0.25, 0.817], ["O", "8d", 0.1425, 0.5745, 0.0693]], "relaxed_in": "r²SCAN", "starting_structure": "a calculated one from the Materials Project"}, "ground_state": {"method": "r²SCAN", "program": "our DFT code", "energy_above_hull_meV_per_atom": 0, "magnetic_order": "antiferromagnetic", "kind_of_order_is_decided_in_this_method": false}, "notes_on_the_results": {"notes": ["The remaining notes are on the crystal's structure and ground state.", "The magnetic order is undecided, since the lowest states are too close to rank with confidence."]}, "run_times": {"this_property": ["Our DFT code, r²SCAN single point with Bader charges (24 atoms, 96 k-points, spin-polarised): 77 s on 16 vCPUs (AMD EPYC)."]}}